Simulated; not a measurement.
{"formula": "KFeBP2O8(OH)", "space_group": "P2_1/c", "property": "refractive index and optical absorption", "method": {"name": "r²SCAN+U by independent particles, moved to HSE06's gap, without excitons, local fields, phonons or spin–orbit coupling", "program": "dft", "known_error": "We have no test on magnets, and in our tests on 54 other crystals with direct gaps over 1.2 eV, it missed the refractive index measured below the gap by 3% on average."}, "notes": ["In a magnet one shift for all transitions is crude, and those within an ion's own shell, which colour many such crystals, are missing.", "The onsets share the error of HSE06's gap. In our tests on 44 magnetic insulators of 3d metals, HSE06 missed the measured gap, mostly an edge of absorption, by 0.7 eV on average, and was usually too wide.", "Coordinates of k are in the reciprocal axes of the conventional cell.", "The remaining notes are on the crystal's structure and ground state.", "In our tests on oxides, the gap in r²SCAN with a U missed measured ones by 0.5 eV on average, and was about as often too wide as too narrow.", "r²SCAN+U can choose the wrong magnetic order, or give one to a crystal that really has none."], "values": {"refractive_index_at_long_wavelengths": 1.63, "electronic_permittivity": 2.67, "refractive_index_at_589_nm": 1.66, "refractive_index_at_589_nm_by_polarisation": {"along b": 1.64, "at 6° from a": 1.66, "nearly perpendicular to the ab plane": 1.68}, "birefringence_at_long_wavelengths": 0.034, "birefringence_at_589_nm": 0.041, "abbe_number": 33, "onset_of_direct_absorption_at_1_per_μm_eV": 4.23, "onset_above_band_gap_eV": 0.04, "onset_of_direct_absorption_at_10_per_μm_eV": 4.46, "direct_absorption_at_589_nm_per_μm": 0, "efficiency_of_an_ideal_solar_cell_0.5_μm_thick_by_direct_absorption_percent": 0.0}, "structure": {"cell": {"a": 9.44, "b": 8.121, "c": 9.654, "beta": 101.47}, "sites": [["K", "4e", 0.1936, 0.083, 0.0804], ["Fe", "4e", 0.2097, 0.6566, 0.9346], ["H", "4e", 0.3962, 0.0899, 0.4995], ["B", "4e", 0.33, 0.0734, 0.6904], ["P", "4e", 0.0771, 0.5536, 0.2116], ["P", "4e", 0.4223, 0.7477, 0.7199], ["O", "4e", 0.0749, 0.5149, 0.8056], ["O", "4e", 0.0972, 0.6645, 0.0894], ["O", "4e", 0.1116, 0.6409, 0.3556], ["O", "4e", 0.1852, 0.0959, 0.7205], ["O", "4e", 0.3108, 0.0607, 0.5347], ["O", "4e", 0.3478, 0.6296, 0.8043], ["O", "4e", 0.3725, 0.7224, 0.5621], ["O", "4e", 0.4026, 0.571, 0.2633], ["O", "4e", 0.4105, 0.2228, 0.7392]], "relaxed_in": "r²SCAN+U (U = 2.5 eV on Fe)", "starting_structure": "a calculated one from the Materials Project"}, "ground_state": {"method": "r²SCAN+U", "program": "dft", "energy_above_hull_meV_per_atom": 0, "magnetic_order": "antiferromagnetic"}, "notes_on_the_results": {"notes": ["Every transition is moved up by 1.13 eV, which makes the least direct gap 4.20 eV, as in HSE06. That is also its band gap, to within 0.02 eV.", "The transition across r²SCAN+U's least direct gap, at the zone-boundary point k = (0, 0.5, 0), is forbidden or nearly so: its Kane energy 2|p|²/m is under 0.01 eV. No transition at that point up to 3.0 eV higher has a mean Kane energy of 1 eV.", "The polarisations' onsets lie close together: their spread, from where one reaches 1 per μm to where all do, is 0.03 eV.", "Up to 11 eV, the mean ε₂, smoothed by 0.1 eV, has peaks of 1.2 at 4.6 eV and 1.0 at 5.3 eV."]}, "run_times": {"this_property": ["HSE06 single point with band energies (60 atoms, 8 k-points, bands at 4 k-points, spin-polarised): 59 s on 32 vCPUs (AMD EPYC).", "r²SCAN+U single point with independent-particle optics (60 atoms, 54 k-points, 369 bands, k·p interpolation between the k-points, spin-polarised): 4.2 min on 16 vCPUs (AMD EPYC).", "r²SCAN+U single point with independent-particle optics (60 atoms, 54 k-points, 1 k-point for the optics, 109 empty bands, spin-polarised): 3.0 min on 16 vCPUs (AMD EPYC).", "Together these used 2.5 vCPU-hours."]}}